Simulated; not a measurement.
{"formula": "CaMn4O6", "space_group": "P2_1", "property": "piezoelectric response", "method": {"name": "r²SCAN+U (U = 1.7 eV on Mn), from the Berry phases and stresses of strained cells, the Born charges and the vibrations at Γ, at 0 K, with those charges from Berry phases, and with the electronic permittivity in HSE06, in its magnetic order", "program": "dft", "known_error": "In our tests of r²SCAN on three crystals like wurtzite, d₃₃ was 2 to 20% from the measured one, and a soft crystal's coefficients, or those whose electrons' and atoms' parts largely cancel, can be much further off; none of those tests was on a magnet."}, "notes": ["Perturbation theory here doesn't take r²SCAN with spin, so the electronic permittivity, on which k² and g rest in part, is HSE06's. In our tests HSE06's electronic permittivity was 5% below the measured one in MnO, and 7 to 25% below PBEsol+U's in four oxides.", "The coefficients are the independent ones of one domain, in Voigt's notation, with x along a and y in the plane of a and b. e is for a held strain, and d for a free crystal. Both change sign in the inverted crystal.", "The remaining notes are on the crystal's structure and ground state.", "In our tests on oxides, the gap in r²SCAN with a U missed measured ones by 0.5 eV on average, and was about as often too wide as too narrow.", "r²SCAN+U can choose the wrong magnetic order, or give one to a crystal that really has none.", "With a U, an order of the d orbitals can distort a crystal far more than it really does."], "values": {"largest_longitudinal_e_C_per_m2": 0.44, "largest_longitudinal_d_pC_per_N": 2.4, "largest_shear_d_pC_per_N": 3.7, "size_of_hydrostatic_d_pC_per_N": 2.1, "largest_longitudinal_g_mV_m_per_N": 15.8, "largest_thickness_coupling_k2_percent": 0.6, "largest_shear_thickness_coupling_k2_percent": 0.5, "largest_clamped_film_e31f_C_per_m2": 0.29, "largest_harvesting_figure_GPa": 0.6, "e_C_per_m2": {"e14": -0.1, "e16": 0.08, "e21": -0.04, "e22": -0.44, "e23": -0.19, "e25": -0.15, "e34": -0.11, "e36": -0.13}, "d_pC_per_N": {"d14": -1.5, "d16": 1.3, "d21": 0.4, "d22": -2.2, "d23": -0.3, "d25": -2.9, "d34": -1.9, "d36": -2.7}, "elastic_constants_GPa": {"C11": 236, "C12": 85.6, "C13": 82.9, "C22": 225, "C23": 103, "C33": 253, "C44": 64.6, "C55": 60.7, "C66": 52.9, "C15": -25.1, "C25": -15.6, "C35": -24.7, "C46": -6.1}}, "structure": {"cell": {"a": 3.133, "b": 15.236, "c": 5.274, "beta": 102.39}, "sites": [["Ca", "2a", 0.2301, 0, 0.3156], ["Mn", "2a", 0.0361, 0.609, 0.1927], ["Mn", "2a", 0.0488, 0.3826, 0.1885], ["Mn", "2a", 0.327, 0.7067, 0.7174], ["Mn", "2a", 0.3664, 0.2937, 0.7341], ["O", "2a", 0.0153, 0.7603, 0.9658], ["O", "2a", 0.141, 0.489, 0.3627], ["O", "2a", 0.2466, 0.8249, 0.5533], ["O", "2a", 0.3612, 0.1686, 0.5502], ["O", "2a", 0.3741, 0.4107, 0.9288], ["O", "2a", 0.4012, 0.6006, 0.8991]], "relaxed_in": "r²SCAN+U (U = 1.7 eV on Mn)", "starting_structure": "a calculated one from the Materials Project"}, "ground_state": {"method": "r²SCAN+U", "program": "dft", "energy_above_hull_meV_per_atom": 34, "magnetic_order": "ferrimagnetic"}, "notes_on_the_results": {"notes": ["The longitudinal e is largest in size along b, at −0.44 C/m². Of that, +0.06 comes from the electrons with the atoms held, and −0.50 from the atoms' shifts.", "A plate's most nearly longitudinal thickness vibration has a coupling k² of up to 0.6%, with the plate's normal along b. Along it, the static permittivity with the cell held is 15.7, and the stiffness against stretching is 225 GPa. A shear thickness vibration's k² is up to 0.5%, with the normal along (x, y, z) = (−0.45, 0.84, 0.30). Its motion is along (x, y, z) = (0.66, 0.58, −0.48), with an e of 0.22 C/m² in size and a stiffness at zero field of 69.3 GPa. The static permittivity along that normal is 16.1.", "In a film that its substrate holds in the plane, the transverse coefficient e₃₁,f, which is the charge on its faces for a stretch in the plane, is up to 0.29 C/m² in size, with the film's normal along (x, y, z) = (−0.69, 0.51, 0.51). With that normal, e₃₁,f is −0.29 C/m² for a stretch along (x, y, z) = (0.59, 0.81, −0.02), against −0.14 for one across that. Of the −0.29, +0.03 comes from the electrons with the atoms held, and −0.32 from the atoms' shifts. The harvesting figure e₃₁,f²/ε is up to 0.60 GPa, with the normal along (x, y, z) = (−0.63, 0.50, 0.59), where the film's relative permittivity is 16.0.", "In size, the largest longitudinal d is 2.4 pC/N, along (x, y, z) = (0.28, 0.83, 0.49). The largest voltage coefficient g of a plate with electrodes on its faces, which is d over the free crystal's permittivity, both along its normal, is 15.8 mV m/N, along (x, y, z) = (0.15, 0.94, 0.29). The largest shear coefficient of any cut is 3.7 pC/N in size, with the field along (x, y, z) = (−0.26, 0.77, 0.58), and the shear in a plane that contains the field. The hydrostatic coefficient, which is the polarisation that an equal pressure on all sides gives, is 2.1 pC/N in size. For a field along the polar axis, in whichever sense gives the larger result, the least of the three principal strain coefficients is −1.6 pC/N.", "For comparison, the crystal was relaxed again and calculated wholly in PBEsol, with a U of 3.9 eV on Mn. Its volume there is 0.1% smaller. Its gap on the k-mesh is then 0.76 eV. That gives a largest longitudinal e of 0.47 C/m² and d of 2.6 pC/N. That relaxation, and any run in PBEsol with phonons or Berry phases, count in this record's times, but not in its values.", "The remaining notes are on the crystal's structure and ground state.", "The crystal's relaxation began in space group Cmcm with 22 atoms in the primitive cell, and didn't keep that symmetry.", "Against the structure on which the magnetic orders were first compared, the lowest one's relaxation shifts atoms by up to 0.26 Å."]}, "run_times": {"this_property": ["r²SCAN+U finite-difference Γ-point phonons with their ground state (22 atoms, 88 k-points, spin-polarised): 22 min on 16 vCPUs (Intel Xeon).", "r²SCAN+U single point with Berry-phase polarisation, 76 runs (22 atoms, spin-polarised): from 42 s to 4.6 min (both of those: 252 k-points) on 16 vCPUs, summing to 2.8 h.", "HSE06 single point (22 atoms, 32 k-points, spin-polarised): 9.1 min on 16 vCPUs (Intel Xeon).", "HSE06 DFPT permittivity and Born charges with their ground state (22 atoms, 32 k-points, further k-points of its own for the field's response, spin-polarised): 14 min on 32 vCPUs (Intel Xeon).", "PBEsol+U single point, 4 runs (22 atoms, spin-polarised): from 31 s to 99 s (both of those: 42 k-points) on 4 vCPUs (Intel Xeon), summing to 3.7 min.", "PBEsol+U single point, 2 runs (22 atoms, spin-polarised): 26 s (160 k-points) and 75 s (156 k-points) on 16 vCPUs (Intel Xeon).", "PBEsol+U search for the lowest filling of the orbitals, 2 runs (22 atoms, 12 k-points, spin-polarised, light settings): 43 s to 1.7 min each on 4 vCPUs (Intel Xeon).", "PBEsol+U relaxation (22 atoms, 96 k-points, spin-polarised, 8 steps): 78 s on 16 vCPUs (Intel Xeon).", "PBEsol+U single point with band energies, 3 runs (22 atoms, 156 k-points, spin-polarised): from 42 s (bands at 27 k-points) to 56 s (bands at 17 k-points) on 16 vCPUs, summing to 2.4 min.", "PBEsol+U DFPT Γ-point phonons, permittivity and Born charges with their ground state (22 atoms, 156 k-points, further k-points of its own for the field's response, spin-polarised): 6.1 min on 16 vCPUs (AMD EPYC).", "PBEsol+U single point with Berry-phase polarisation, 9 runs (22 atoms, 405 k-points, spin-polarised): 62 s to 4.4 min each on 16 vCPUs, summing to 21 min.", "Together these used 70 vCPU-hours."]}}